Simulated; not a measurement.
{"formula": "KCr2F12", "space_group": "P-1", "property": "magnetic ground state among collinear orders", "method": {"name": "r²SCAN+U+rVV10 (U = 1 eV on Cr)", "program": "dft", "known_error": "On oxides and halides with a U in our tests, it told rightly whether a magnet has a net moment or is an antiferromagnet in 158 of 184, missed measured ordered moments by 0.3 μB on average, and gave an order to 10 of 11 that really have none. Its competing phases and elements may have used any of our builds. Put on one zero, their energies agreed within 0.13 meV per atom in nine of ten, but about one magnetic run in fifty ended in another state."}, "notes": ["The moments are spins alone, and a site's is that within a sphere whose radius is about 0.4 of its atom's shortest bond.", "The polarisation is averaged over about 0.1 eV."], "caution": "Some of these results are doubtful; see the notes after them.", "values": {"magnetic_order": "ferromagnetic", "kind_of_order_is_decided_in_this_method": false, "net_moment_μB_per_formula_unit": 1.0, "magnetisation_T": 0.061, "site_moments_μB": {"Cr": 0.51}, "spin_polarisation_at_fermi_level_percent": 100, "whole_band_gap_of_the_insulating_spin_eV": 2.67, "list_of_orders": [{"order": "parallel spins", "energy_meV_per_magnetic_atom": 0}, {"order": "spins opposed in none of the Cr–Cr pairs at 4.63 Å, none at 4.69 Å, none at 4.72 Å and all at 4.84 Å", "energy_meV_per_magnetic_atom": 0.3}, {"order": "spins opposed in none of the Cr–Cr pairs at 4.63 Å, all at 4.69 Å, none at 4.72 Å and none at 4.84 Å", "energy_meV_per_magnetic_atom": 3.1}, {"order": "spins opposed in none of the Cr–Cr pairs at 4.63 Å, all at 4.69 Å, none at 4.72 Å and all at 4.84 Å", "energy_meV_per_magnetic_atom": 3.1}, {"order": "spins opposed in all of the Cr–Cr pairs at 4.63 Å, all at 4.69 Å, none at 4.72 Å and none at 4.84 Å", "energy_meV_per_magnetic_atom": 5.5}]}, "structure": {"cell": {"a": 4.725, "b": 4.742, "c": 8.744, "alpha": 101.6, "beta": 91.94, "gamma": 97.87}, "sites": [["K", "1a", 0, 0, 0], ["Cr", "2i", 0.3924, 0.3118, 0.7228], ["F", "2i", 0.1243, 0.4624, 0.8377], ["F", "2i", 0.1763, 0.9745, 0.6912], ["F", "2i", 0.2412, 0.386, 0.5577], ["F", "2i", 0.3349, 0.8336, 0.3772], ["F", "2i", 0.3943, 0.3492, 0.2275], ["F", "2i", 0.4662, 0.7731, 0.1031]], "relaxed_in": "r²SCAN+U+rVV10 (U = 1 eV on Cr)", "starting_structure": "a guess, made by putting other elements into another crystal's structure, and relaxing or resizing it with learned potentials"}, "ground_state": {"method": "r²SCAN+U+rVV10", "program": "dft", "energy_above_hull_meV_per_atom": 12}, "notes_on_the_results": {"notes": ["By their coarse meshes of k-points, the list's energies can be several meV off.", "The crystal's relaxation began in space group P1 with 15 atoms in the primitive cell, and ended within 0.03 Å of the higher symmetry of space group P-1.", "The magnetic order is undecided, since the lowest states are too close to rank with confidence. One of them has opposed spins and no net moment, and the values are for another.", "This is the lowest state found from 28 collinear starts. The list's distances and energies, per Cr, are from rougher runs with fewer k-points, on the structure relaxed from parallel spins. The list leaves out further states, from +5.9 up.", "The electrons with a U may settle in several states, and this is the lowest that a search found in this cell.", "The ground state's Fermi level lies about 0.2 eV above a gap of about 1.4 eV, with 1 electron between them for every 15 atoms. It is a half-metal, with its gap in the minority spin.", "The crystal comes out as a metal with its U, which suits insulators: a U favours moments, and an order of charges or orbitals that would open a gap can be missed."]}}